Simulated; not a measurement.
{"formula": "Hf6RuZn", "space_group": "I4/mmm", "property": "Bader charges", "method": {"name": "r²SCAN, with Bader's analysis of the density", "program": "our DFT code", "known_error": "In our tests on over 100 crystals, our DFT code's and VASP's mean charges of an element differed by 0.01 e in the median, and by about 0.3 e at most, in perchlorates, where our DFT code's match a calculation with all the electrons."}, "notes": ["Sites are numbered by element in the order of the structure's list, and are given only where an element's atoms differ by 0.05 e or more.", "A Bader charge is not an oxidation state: in a salt it's usually smaller, and in an alloy it also counts how the atoms share the space.", "Our own script averages the atoms' charges, and gives any maximum of the density on a bond between two like atoms of a non-metal or metalloid to those atoms.", "Electrons between the atoms, as in an electride, count as an atom's unless the density has a maximum there.", "The values leave out spin–orbit coupling."], "structure": {"cell": {"a": 4.558, "c": 15.192}, "sites": [["Hf", "4e", 0, 0, 0.2507], ["Hf", "8g", 0, 0.5, 0.1105], ["Ru", "2a", 0, 0, 0], ["Zn", "2b", 0, 0, 0.5]], "relaxed_in": "r²SCAN", "starting_structure": "a calculated one from the Alexandria database"}, "values": {"mean_charges_e": {"Hf": 0.52, "Ru": -1.97, "Zn": -0.94}, "charges_of_unlike_sites_e": {"Hf1": 0.17, "Hf2": 0.7}, "mean_basin_volumes_Å3": {"Hf": 19.1, "Ru": 24.3, "Zn": 17.9}, "electrons_outside_the_atoms_per_formula_unit": 0.23}, "ground_state": {"method": "r²SCAN", "program": "our DFT code", "energy_above_hull_meV_per_atom": 72, "magnetic_order": "none"}, "notes_on_the_results": {"notes": ["The density has maxima away from the nuclei, whose 0.23 electrons per formula unit belong to no atom."]}, "run_times": {"this_property": ["Our DFT code, r²SCAN single point with Bader charges (8 atoms, 576 k-points): 79 s on 4 vCPUs (Intel Xeon)."]}}